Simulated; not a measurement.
{"formula": "AcNbVO6", "space_group": "C2", "property": "relaxed structure and formation energy", "method": {"name": "r²SCAN+U (U = 1 eV on V)", "program": "dft", "known_error": "On oxides and halides with a U in our tests, it missed measured formation enthalpies by 0.03 eV per atom and volumes by 1% on average."}, "notes": ["A learned potential took the relaxation's first steps, and DFT finished it. No distortion of lower symmetry was looked for, except any that an order of spins or orbitals brings, so the crystal may be unstable against one.", "The values with spin–orbit coupling rest on a further run, with no atom moved and the spins started along c. All the others leave it out.", "The hull is built from a list of measured and predicted phases of these elements, in the same method. Most of those were relaxed by a learned potential and then loosely by DFT, which in a few left the potential's cell as it was.", "The energies of the metals with a U, and of O₂, F₂ and Cl₂, each have a shift that is fitted to measured formation enthalpies.", "A label such as O1 counts that element's sites, in the structure's order.", "The formation energy is relative to fcc Ac, bcc Nb, V's fitted energy and O₂'s fitted energy.", "Our list of phases has no other structure of this formula, so none was compared.", "Actinium has no stable isotope, so this crystal is radioactive.", "In our tests on six oxides and oxyhalides of Ti or V with one d electron, the gap in r²SCAN with a U was 0.1 to 0.7 eV too narrow in three, but about 0.8 too wide in the three whose measured gaps are only 0.1 to 0.2 eV.", "r²SCAN+U can choose the wrong magnetic order, or give one to a crystal that really has none.", "A U can give moments to a compound with one d electron that really has none, as it does the metal SrVO₃, and VO₂, whose ions really pair."], "caution": "Some of these results are doubtful; see the notes after them.", "structure": {"cell": {"a": 5.139, "b": 9.146, "c": 5.349, "beta": 91.5}, "sites": [["Ac", "2a", 0, 0, 0], ["Nb", "2b", 0, 0.662, 0.5], ["V", "2b", 0, 0.3366, 0.5], ["O", "4c", 0.1173, 0.4979, 0.2927], ["O", "4c", 0.1866, 0.1913, 0.2901], ["O", "4c", 0.2001, 0.8107, 0.3]], "relaxed_in": "r²SCAN+U (U = 1 eV on V)", "before_relaxation": {"source": "a calculated one from the Alexandria database", "space_group": "C2", "cell": {"a": 5.22, "b": 9.244, "c": 5.377, "beta": 91.21}, "sites": [["Ac", "2a", 0, 0, 0], ["Nb", "2b", 0, 0.6618, 0.5], ["V", "2b", 0, 0.3353, 0.5], ["O", "4c", 0.121, 0.4979, 0.2908], ["O", "4c", 0.1846, 0.189, 0.2896], ["O", "4c", 0.1979, 0.813, 0.2986]]}}, "values": {"formation_energy_eV_per_atom": -3.151, "energy_above_hull_meV_per_atom": 41, "band_gap_eV": 1.41, "gap_is_direct": false, "least_direct_gap_eV": 1.46, "density_g_per_cm3": 6.17, "volume_Å3_per_atom": 13.96, "magnetic_order": "ferromagnetic", "kind_of_order_is_decided_in_this_method": false, "net_moment_μB_per_formula_unit": 1.0, "formation_energy_with_spin_orbit_eV_per_atom": -3.15, "band_gap_with_spin_orbit_eV": 1.4, "dimensions_of_bonding": 3, "is_polar": true, "nearest_neighbours_Å": {"V–O": 1.87, "Nb–O": 1.96, "Ac–O": 2.51}, "neighbours": {"Ac": "6 O (2 at 2.51, 2 at 2.55 and 2 at 2.56 Å) [AcO₆ octahedron, angles 85 to 96°]", "Nb": "6 O (2 at 1.96, 2 at 1.97 and 2 at 2.03 Å) [NbO₆ octahedron, angles 78 to 100°]", "V": "6 O (2 at 1.87, 2 at 1.95 and 2 at 2.00 Å) [VO₆ octahedron, angles 81 to 99°]", "O1": "1 V at 1.95 Å, 1 Nb at 1.97 Å (V–O–Nb 99°) and 1 Ac at 2.55 Å", "O2": "1 Nb at 1.96 Å, 1 V at 2.00 Å (Nb–O–V 100°) and 1 Ac at 2.51 Å", "O3": "1 V at 1.87 Å, 1 Nb at 2.03 Å (V–O–Nb 102°) and 1 Ac at 2.56 Å"}, "shortest_distances_of_other_pairs_Å": {"Nb–V": 2.98, "Ac–Nb": 3.95, "Ac–V": 3.95}, "lowest_mixture_of_other_formulas": [{"formula": "AcNbO4", "space_group": "I4_1/a", "share_of_atoms": 0.333, "formation_energy_eV_per_atom": -3.522, "structure_is_by_analogy": true}, {"formula": "AcVO4", "space_group": "I4_1/amd", "share_of_atoms": 0.333, "formation_energy_eV_per_atom": -3.22, "structure_is_by_analogy": true}, {"formula": "NbVO4", "space_group": "C2/m", "share_of_atoms": 0.333, "formation_energy_eV_per_atom": -2.834, "structure_is_from": "OQMD"}], "energy_above_that_mixture_meV_per_atom": 41}, "notes_on_the_results": {"notes": ["The lowest orders that were compared lie within 1 meV per magnetic atom of each other, so in this method the crystal would order only below about 10 K, if at all, unless other pairs of spins couple more strongly.", "Through its 6 O, Ac shares corners with 6 Nb and 6 V. Through its 6 O, Nb shares edges with 3 V, and corners with 6 Ac. Through its 6 O, V shares edges with 3 Nb, and corners with 6 Ac.", "The magnetic order is undecided, since the lowest states are too close to rank with confidence.", "The gap depends on the order: in r²SCAN+U and on the same k-points, another state, with opposed spins and no net moment, has a gap that is 0.08 eV wider.", "Occupations of the d shells' natural orbitals, out of 1 for each spin, with U = 1 eV on V: V, majority 0.99, 0.37, 0.30, 0.22, 0.20 and minority 0.32, 0.29, 0.18, 0.16, 0.11.", "The electrons with a U may settle in several states, and this is the lowest that a search found in this cell.", "The band gap is indirect, from a point near k = (0.01, 0.66, −0.47) to a point near k = (0.25, 1, 0.14). Both edges of the gap belong to the majority spin. The least direct gap within one spin lies at a point near k = (0.14, 1, −0.46). Here k is in the reciprocal axes of the conventional cell."]}, "run_times": {"relaxation_and_ground_state": ["The learned potential PET-OMat, first guess at the structure, which DFT may not use (9 atoms): 9 s on 4 vCPUs (AMD EPYC).", "r²SCAN+U single point, 12 runs: from 22 s (9 atoms, 45 k-points, spin-polarised, light settings) to 65 s (9 atoms, 72 k-points, spin-polarised) on 4 vCPUs (Intel Xeon), summing to 8.1 min.", "r²SCAN+U single point, 2 runs (18 atoms, 48 k-points, spin-polarised, light settings): 15 to 27 s each on 16 vCPUs (Intel Xeon).", "r²SCAN+U search for the lowest filling of the orbitals, 2 runs (9 atoms, 3×3×3 k-mesh, spin-polarised, light settings): 16 to 92 s each on 4 vCPUs (Intel Xeon).", "r²SCAN+U relaxation, 4 runs (spin-polarised): from 72 s (9 atoms, 320 k-points, 2 steps) to 2.4 min (9 atoms, 72 k-points, 13 steps) on 16 vCPUs (Intel Xeon), summing to 7.0 min.", "r²SCAN+U single point with band energies, 3 runs (9 atoms, 320 k-points, spin-polarised): from 40 s (bands at 34 k-points) to 75 s (bands at 152 k-points) on 16 vCPUs (Intel Xeon), summing to 2.6 min.", "r²SCAN+U single point with band energies (9 atoms, 60 k-points, bands at 19 k-points, spin-polarised): 43 s on 4 vCPUs (Intel Xeon).", "r²SCAN+U+SOC single point with band energies (9 atoms, 60 k-points, bands at 19 k-points): 69 s on 16 vCPUs (Intel Xeon).", "Together these used 3.8 vCPU-hours."]}}